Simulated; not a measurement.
{"formula": "Mg2Pb", "space_group": "Fm-3m", "property": "sound speeds, the Debye temperature, and rough estimates of the thermal conductivity", "method": {"name": "Christoffel's equation for sound, starting from the crystal as relaxed in LAK", "program": "VASP 6.6.1", "run_in": "LAK", "by_quantity": ["Debye temperature, longitudinal speed of sound, transverse speed of sound: LAK, from the elastic constants"], "in_general": "The elastic constants, from strained cells in the ground state's own method, give the speeds and the Debye temperature. Cahill's model gives the conductivity of a glass, and Slack's formula a rough one for the crystal, with no scattering calculated and the anharmonicity guessed from Poisson's ratio. In our test on 51 measured crystals, with r²SCAN's elastic constants, Slack's was typically off by a factor of 2.6, either way. The ground state's own program gives the stresses. Our own scripts fit the elastic constants to them, and apply the published formulas."}, "structure": {"cell": {"a": 6.935}, "sites": [["Mg", "8c", 0.25, 0.25, 0.25], ["Pb", "4a", 0, 0, 0]], "relaxed_in": "LAK", "starting_structure": "a measured one from the Crystallography Open Database"}, "values": {"longitudinal_sound_speed_of_a_polycrystal_in_km/s": 3.74, "shear_sound_speed_of_a_polycrystal_in_km/s": 2.31, "Debye_mean_of_the_sound_speeds_in_km/s": 2.54, "highest_sound_speed_in_any_direction_in_km/s": 3.88, "lowest_sound_speed_in_any_direction_in_km/s": 2.09, "acoustic_impedance_of_a_polycrystal_in_MRayl": 19.1, "Debye_temperature_from_the_elastic_constants_in_K": 250, "least_lattice_thermal_conductivity_at_300_K_by_Cahill's_model_in_W/(m_K)": 0.49, "lattice_thermal_conductivity_at_300_K_by_Slack's_formula_in_W/(m_K)": null}, "notes_on_the_results": {"notes": ["Sound, from the elastic constants by VASP's LAK: in a polycrystal 3.74 km/s lengthwise and 2.31 in shear, from a bulk modulus of 35.1 GPa, a shear modulus of 27.2 GPa and a density of 5.09 g/cm³. Its acoustic impedance is 19.1 MRayl.", "The three waves' speeds in km/s are 3.57, 2.47 and 2.47 along a. Over all directions they range from 2.09 to 3.88.", "Debye temperature: 250 K, from a mean speed of 2.54 km/s, which is over the single crystal's directions and weights the slowest waves most.", "Cahill's model gives 0.49 W/(m K) at 300 K for the conductivity that its lattice would have as a glass, which is roughly the least that it could have.", "In LAK it is a metal, whose electrons carry and scatter heat, so Slack's estimate is left out."]}, "run_times": {"this_calculation": ["The learned potential PET-OMat, finite-difference Hessian to precondition DFT's relaxation, 2 runs (3 atoms): 6 to 7 s each on 4 vCPUs (AMD EPYC).", "VASP, LAK relaxation in a fixed cell for the elastic constants, 2 runs (3 atoms, 15×15×15 k-mesh, 3 steps): 4.5 to 4.8 min each on 16 vCPUs.", "Together these used 2.5 vCPU-hours."]}}